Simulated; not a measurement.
{"formula": "GeSiS3", "space_group": "P2_1/c", "property": "point defect", "of": {"defect": "Al on Si's site"}, "method": {"name": "HSE06 supercell at one k-point, with the atoms held where r²SCAN+rVV10 left them after a search in PBEsol, and corrected for its size", "program": "VASP 6.6.1, with our DFT code for the band gap and the permittivities, and pydefect 0.10.1 for the correction", "known_error": "Only two deep acceptors' levels were checked, which were 0.06 and 0.13 eV deeper than measured; it binds localised holes less deeply than our study in r²SCAN, by up to 2 eV in the widest gaps."}, "notes": ["Charges from +1 to −1 were calculated, in a supercell of 60 atoms whose images lie 10.5 Å apart. There, at one mean-value k-point, away from Γ, VASP relaxed eight defect structures with PBEsol, and then, with r²SCAN+rVV10, the best at each charge that the defect held. A relaxation stops, often at its first step in the second functional, once it is predicted to gain under 4 meV more in the first or 8 meV in the second, and that gain is counted. One that runs out of steps may have up to 50 meV left. The size correction (after Kumagai and Oba) uses a static permittivity of 5.9 to 14.5 by axis.", "Only the nearest neighbours are listed, so longer bonds may be left out.", "The remaining notes are on the crystal's structure and ground state.", "The gap in r²SCAN+rVV10 is typically 20 to 30% too narrow, by our tests."], "caution": "Some of these results are doubtful; see the notes after them.", "structure": {"cell": {"a": 7.05, "b": 10.491, "c": 6.562, "beta": 107.14}, "sites": [["Ge", "4e", 0.1244, 0.0429, 0.2774], ["Si", "4e", 0.3083, 0.7245, 0.4861], ["S", "4e", 0.0492, 0.664, 0.9], ["S", "4e", 0.2169, 0.5296, 0.4398], ["S", "4e", 0.5084, 0.7355, 0.8039]], "relaxed_in": "r²SCAN+rVV10", "starting_structure": "a calculated one from the Alexandria database"}, "values": {"host_band_gap_eV": 2.9, "stable_charges": [0, -1], "further_charges_may_be_stable": true, "transition_levels": [{"charges": "0/-1", "above_valence_band_eV": 0.44, "below_conduction_band_eV": 2.46}]}, "ground_state": {"method": "r²SCAN+rVV10", "program": "our DFT code", "energy_above_hull_meV_per_atom": 26, "magnetic_order": "none"}, "notes_on_the_results": {"notes": ["VASP then ran HSE06 on three of the defect's structures and on the perfect cell, with the atoms held. Those are the states that were stable in r²SCAN or might become so, and the hybrid hasn't tested any other charge. The valence-band top is the perfect cell's highest level, moved by r²SCAN's step from its k-point to the true top, and the gap of 2.9 eV is HSE06's by our DFT code.", "As the Fermi level rises through the gap, the defect's charge goes from 0 to −1. (0/−1) lies 0.44 eV above the valence-band top and 2.46 eV below the conduction-band bottom. No positive state was found to be stable in the gap (but no starting structure put a second hole into the first one's distortion).", "Counting from the valence-band top, the study from r²SCAN+rVV10's energies, in the same gap, has (0/−1) at 0.64 eV. That study's energy at a charge of 0 isn't plain r²SCAN's, whose self-interaction tends to spread a carrier. The trapped hole's energy is taken from its orbital, as calculated in the same structure without that carrier.", "At a charge of −1, it has 4 S at 2.23 to 2.25 Å, where Si had 4 S at 2.10 to 2.15 Å. At a charge of 0, with one unpaired electron and 53% of the atoms' spin on one Ge and one S, it has 4 S at 2.22 to 2.27 Å, where Si had 4 S at 2.10 to 2.15 Å.", "With self-interaction taken out, the study in r²SCAN traps a hole 0.64 eV from the valence-band top, at a charge of 0. Methods can differ by half an eV or more on such a carrier, even on one structure.", "HSE06 often makes so wide a gap too narrow, by a few tenths of an eV or, in the widest, by over 2 eV, so levels may lie further from one edge or both than is given, and one just inside the true gap may be missed."]}, "run_times": {"this_property": ["Our DFT code, r²SCAN single point, 2 runs (20 atoms): 10 s (24 k-points) and 17 s (90 k-points) on 4 vCPUs (Intel Xeon 6975P-C).", "Our DFT code, r²SCAN single point with band energies, 3 runs (20 atoms, 24 k-points): from 11 s (bands at 17 k-points) to 36 s (bands at 78 k-points) on 4 vCPUs, summing to 65 s.", "Our DFT code, r²SCAN single point with band energies (20 atoms, 48 k-points, bands at 4 k-points): 3 s on one H100 GPU.", "Our DFT code, HSE06 single point with band energies (20 atoms, 24 k-points, bands at 2 k-points): 3.9 min on 16 vCPUs (AMD EPYC).", "Our DFT code, r²SCAN DFPT Γ-point phonons, permittivity and Born charges with their ground state (20 atoms, 32 k-points, further k-points of its own for the field's response): 2.5 min on 4 vCPUs (AMD EPYC 9R45).", "pydefect, finite-size charge corrections, 18 runs: 2 to 5 s each on 4 vCPUs (AMD EPYC), summing to 58 s.", "Its runs, timed or not, include those on the perfect crystal, and the semilocal search for the defect's structures."]}}